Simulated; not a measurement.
{"formula": "MgAl2S4", "space_group": "Pnma", "property": "point defect", "of": {"defect": "Al on Mg's site"}, "method": {"name": "HSE06 supercell at one k-point, with the atoms held where r²SCAN left them after a search in PBEsol, and corrected for its size", "program": "VASP 6.6.1, with our DFT code for the band gap and the permittivities, and pydefect 0.10.1 for the correction", "known_error": "This sort of defect wasn't checked systematically, but donors' levels deeper than 0.1 eV were 0.3 eV from measured ones on average, and anion vacancies' 0.5 eV."}, "notes": ["Charges from +1 to −1 were calculated, in a supercell of 112 atoms whose images lie 13.9 Å apart. There, at one mean-value k-point, away from Γ, VASP relaxed eleven defect structures with PBEsol, and then, with r²SCAN, the best at each charge that the defect held. A relaxation stops, often at its first step in the second functional, once it is predicted to gain under 4 meV more in the first or 8 meV in the second, and that gain is counted. One that runs out of steps may have up to 50 meV left. The size correction (after Kumagai and Oba) uses a static permittivity of 9.3 to 10.1 by axis.", "Only the nearest neighbours are listed, so longer bonds may be left out.", "The remaining notes are on the crystal's structure and ground state.", "The gap in r²SCAN is typically 20 to 30% too narrow, by our tests."], "caution": "Some of these results are doubtful; see the notes after them.", "structure": {"cell": {"a": 12.549, "b": 7.234, "c": 5.925}, "sites": [["Mg", "4c", 0.2347, 0.25, 0.4979], ["Al", "4a", 0, 0, 0], ["Al", "4c", 0.4149, 0.25, 0.91], ["S", "4c", 0.0739, 0.25, 0.7711], ["S", "4c", 0.4158, 0.25, 0.2868], ["S", "8d", 0.158, 0.5048, 0.2396]], "relaxed_in": "r²SCAN", "starting_structure": "a measured one from the Crystallography Open Database"}, "values": {"host_band_gap_eV": 4.06, "stable_charges": [1, 0], "further_charges_may_be_stable": true, "transition_levels": [{"charges": "+1/0", "above_valence_band_eV": 3.61, "below_conduction_band_eV": 0.46}]}, "ground_state": {"method": "r²SCAN", "program": "our DFT code", "energy_above_hull_meV_per_atom": 0, "magnetic_order": "none"}, "notes_on_the_results": {"notes": ["VASP then ran HSE06 on three of the defect's structures and on the perfect cell, with the atoms held. Those are the states that were stable in r²SCAN or might become so, and the hybrid hasn't tested any other charge. The valence-band top is the perfect cell's highest level, moved by r²SCAN's step from its k-point to the true top, and the gap of 4.1 eV is HSE06's by our DFT code.", "As the Fermi level rises through the gap, the defect's charge goes from +1 to 0. (+1/0) lies 3.61 eV above the valence-band top and 0.46 eV below the conduction-band bottom. No negative state was found to be stable in the gap (but no starting structure put a second electron into the first one's distortion).", "Counting from the valence-band top, the study from r²SCAN's energies, in the same gap, has (+1/0) at 3.39 eV. That study's energy at a charge of 0 isn't plain r²SCAN's, whose self-interaction tends to spread a carrier. The trapped electron's energy is taken from its orbital, as calculated in the same structure without that carrier. Not all of that study's levels are settled.", "At a charge of +1, it has 6 S at 2.46 to 2.51 Å, where Mg had 6 S at 2.58 to 2.65 Å. At a charge of 0, with one unpaired electron and 55% of the atoms' spin on one Al, it has 6 S at 2.55 to 2.62 Å, where Mg had 6 S at 2.58 to 2.65 Å.", "With self-interaction taken out, the study in r²SCAN traps an electron 0.67 eV from the conduction-band bottom, at a charge of 0. Methods can differ by half an eV or more on such a carrier, even on one structure.", "At a charge of −1 the extra electrons spread widely from each of the search's usual starting structures that settled in PBEsol, whose conduction band lies too low. So four distorted starting structures were relaxed again at a k-point where that band lies 0.44 eV higher. None gave a settled structure with those electrons localised in the gap. A DX centre isn't ruled out.", "HSE06 often makes so wide a gap too narrow, by a few tenths of an eV or, in the widest, by over 2 eV, so levels may lie further from one edge or both than is given, and one just inside the true gap may be missed.", "The remaining notes are on the crystal's structure and ground state.", "Only estimates put some other structures of this formula higher, so one may still be lower. They rest on stored DFT results in ABINIT's r²SCAN, shifted by a fit to the scale of our DFT code's r²SCAN. Only the shift depends on structures that a learned potential relaxed."]}, "run_times": {"this_property": ["Our DFT code, r²SCAN single point (28 atoms, 16 k-points): 13 s on 4 vCPUs (AMD EPYC).", "Our DFT code, HSE06 single point with band energies (28 atoms, 18 k-points, bands at 4 k-points): 3.2 min on 16 vCPUs (AMD EPYC).", "Our DFT code, r²SCAN single point with band energies (28 atoms, 40 k-points, bands at 4 k-points): 18 s on 4 vCPUs (AMD EPYC).", "Our DFT code, r²SCAN DFPT Γ-point phonons, permittivity and Born charges with their ground state (28 atoms, 16 k-points, further k-points of its own for the field's response): 67 s on 16 vCPUs (AMD EPYC).", "pydefect, finite-size charge corrections, 18 runs: 2 to 3 s each on 4 vCPUs, summing to 45 s.", "Its runs, timed or not, include those on the perfect crystal, and the semilocal search for the defect's structures."]}}